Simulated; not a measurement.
{"formula": "Li7TcO6", "space_group": "R3", "property": "relaxed structure and formation energy", "method": {"name": "r²SCAN", "program": "dft", "known_error": "On oxides and halides in our tests, it missed measured formation enthalpies by 0.07 eV per atom and volumes by 1% on average. Its competing phases and elements may have used any of our builds. Put on one zero, their energies agreed within 0.13 meV per atom in nine of ten, but about one magnetic run in fifty ended in another state."}, "notes": ["A learned potential took the relaxation's first steps, and DFT finished it. No distortion of lower symmetry was looked for, except any that an order of spins or orbitals brings, so the crystal may be unstable against one.", "The hull is built from a list of measured and predicted phases of these elements, in the same method. Most of those were relaxed by a learned potential and then loosely by DFT, which in a few left the potential's cell as it was.", "In our tests the cohesive energies of 22 transition metals missed by 0.4 eV per atom on average, and a compound carries its elements' errors in proportion.", "The density takes Tc's mass number as 98.", "A label such as Li1 counts that element's sites, in the structure's order.", "The formation energy is relative to bcc Li, hcp Tc and O₂ molecules.", "Our list of phases has no other structure of this formula, so none was compared.", "Technetium has no stable isotope, so this crystal is radioactive.", "Without a U, r²SCAN can turn an insulating oxide or halide with moments into a metal.", "r²SCAN can give a metal moments that are too large, or that the real one lacks, and can choose the wrong order."], "caution": "Some of these results are doubtful; see the notes after them.", "values": {"formation_energy_eV_per_atom": -1.957, "energy_above_hull_meV_per_atom": 46, "cohesive_energy_eV_per_atom": 4.41, "band_gap_eV": 0.0, "states_at_fermi_level_per_eV_per_atom": 0.07, "unenhanced_sommerfeld_coefficient_mJ_per_K2_per_mol_of_atoms": 0.18, "density_g_per_cm3": 3.22, "volume_Å3_per_atom": 8.92, "magnetic_order": "ferromagnetic", "kind_of_order_is_decided_in_this_method": false, "net_moment_μB_per_formula_unit": 2.0, "dimensions_of_bonding": 3, "is_polar": true, "nearest_neighbours_Å": {"Li–O": 1.86, "Tc–O": 1.96}, "neighbours": {"Li1": "6 O (3 at 2.06 and 3 at 2.36 Å) [LiO₆ octahedron, uneven bonds, angles 76 to 100°]", "Li2": "4 O at 1.86 to 2.01 Å [LiO₄, with angles of 90 to 130°]", "Li3": "4 O at 1.91 to 2.00 Å [LiO₄, with angles of 94 to 139°]", "Tc": "6 O (3 at 1.96 and 3 at 2.01 Å) [TcO₆ octahedron, angles 87 to 95°]", "O1": "5 Li (4 at 1.86 to 2.00 and 1 at 2.36 Å) and 1 Tc at 1.96 Å", "O2": "5 Li at 1.91 to 2.06 Å and 1 Tc at 2.01 Å"}, "shortest_distances_of_other_pairs_Å": {"Li–Li": 2.38, "Li–Tc": 2.61}, "lowest_mixture_of_other_formulas": [{"formula": "Li3TcO4", "space_group": "Pmmn", "share_of_atoms": 0.571, "formation_energy_eV_per_atom": -2.018, "structure_is_from": "OQMD"}, {"formula": "Li2O", "space_group": "Fm-3m", "share_of_atoms": 0.429, "formation_energy_eV_per_atom": -1.982, "structure_is_from": "the Materials Project"}], "energy_above_that_mixture_meV_per_atom": 46}, "structure": {"cell": {"a": 5.504, "c": 14.276}, "sites": [["Li", "3a", 0, 0, 0], ["Li", "9b", 0.0092, 0.6214, 0.4579], ["Li", "9b", 0.013, 0.2861, 0.567], ["Tc", "3a", 0, 0, 0.3467], ["O", "9b", 0.0483, 0.3743, 0.0938], ["O", "9b", 0.0547, 0.7006, 0.932]], "relaxed_in": "r²SCAN", "before_relaxation": {"source": "a calculated one from the Open Quantum Materials Database", "space_group": "R3", "cell": {"a": 5.486, "c": 14.313}, "sites": [["Li", "3a", 0, 0, 0], ["Li", "9b", 0.0106, 0.6239, 0.456], ["Li", "9b", 0.014, 0.2865, 0.5649], ["Tc", "3a", 0, 0, 0.3437], ["O", "9b", 0.0452, 0.3705, 0.0911], ["O", "9b", 0.0514, 0.6996, 0.9294]]}}, "notes_on_the_results": {"notes": ["The states at the Fermi level are averaged over about 0.1 eV. Its bands overlap so little that this average may be what gives it most of them, so they and the Sommerfeld coefficient are only rough.", "Through its 6 O, Li1 shares edges with 6 Li and 3 Tc, and corners with 12 Li (Li–O–Li 114 to 152°). Through their 4 O, Li2 and Li3 each share edges with 4 Li and 1 Tc, and corners with 8 Li (Li–O–Li 88 to 152°) and 2 Tc. Through its 6 O, Tc shares edges with 9 Li, and corners with 12 Li.", "The magnetic order is undecided, since the lowest states are too close to rank with confidence.", "A distortion to a lower symmetry strains the crystal by up to 1.8% and shifts atoms by up to 0.07 Å, which is averaged out in the structure that is given. Before that averaging, Tc has 6 O at 1.92 to 2.06 Å.", "Any gap is under 0.05 eV, as the valence and conduction bands touch or nearly do."]}, "run_times": {"relaxation_and_ground_state": ["The learned potential PET-MAD, first guess at the structure, which DFT may not use (14 atoms): 8 s on 4 vCPUs (AMD EPYC).", "r²SCAN single point, 3 runs (14 atoms): from 18 s (98 k-points, spin-polarised) to 21 s (162 k-points, spin-polarised, light settings) on 4 vCPUs (Intel Xeon), summing to 59 s.", "r²SCAN single point, 16 runs (spin-polarised): from 4 s (14 atoms, 7×7×7 k-mesh, light settings) to 2.8 min (56 atoms, 256 k-points) on 16 vCPUs, summing to 9.9 min.", "r²SCAN relaxation, 4 runs (spin-polarised): from 16 s (14 atoms, 7×7×7 k-mesh, 6 steps) to 7.7 min (56 atoms, 256 k-points, 14 steps) on 16 vCPUs, summing to 16 min.", "r²SCAN single point with band energies, 3 runs (14 atoms, 9×9×9 k-mesh, spin-polarised): from 25 s (bands at 45 k-points) to 78 s (bands at 871 k-points) on 16 vCPUs, summing to 2.1 min.", "Together these used 7.6 vCPU-hours."]}}